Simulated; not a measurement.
{"formula": "ScZrF6", "space_group": "Fm-3m", "property": "relaxed structure and formation energy", "method": {"name": "r²SCAN", "program": "dft", "known_error": "On oxides and halides in our tests, it missed measured formation enthalpies by 0.07 eV per atom and volumes by 1% on average. Its competing phases and elements may have used one too. Put on one zero, their energies agreed within 0.13 meV per atom in nine of ten, but about one magnetic run in fifty ended in another state."}, "notes": ["A learned potential took the relaxation's first steps, and DFT finished it. No distortion of lower symmetry was looked for, except any that an order of spins or orbitals brings, so the crystal may be unstable against one.", "The hull is built from a list of measured and predicted phases of these elements, in the same method. Most of those were relaxed by a learned potential and then loosely by DFT, which in a few left the potential's cell as it was.", "In our tests the cohesive energies of 22 transition metals missed by 0.4 eV per atom on average, and a compound carries its elements' errors in proportion.", "The states at the Fermi level are averaged over about 0.1 eV.", "The formation energy is relative to hcp Sc (ferromagnetic in r²SCAN, unlike the real metal; the moments lower that metal by about 40 meV per Sc atom), ω-Zr (lower in r²SCAN than its usual form) and F₂ molecules.", "Our list of phases has no other structure of this formula, so none was compared.", "Without a U, r²SCAN can turn an insulating oxide or halide with moments into a metal.", "r²SCAN can give a metal moments that are too large, or that the real one lacks, and can choose the wrong order."], "caution": "Some of these results are doubtful; see the notes after them.", "structure": {"cell": {"a": 8.253}, "sites": [["Sc", "4a", 0, 0, 0], ["Zr", "4b", 0.5, 0.5, 0.5], ["F", "24e", 0.248, 0, 0]], "relaxed_in": "r²SCAN", "before_relaxation": {"source": "a calculated one from the Alexandria database", "space_group": "Fm-3m", "cell": {"a": 8.337}, "sites": [["Sc", "4a", 0, 0, 0], ["Zr", "4b", 0.5, 0.5, 0.5], ["F", "24e", 0.2477, 0, 0]]}}, "values": {"formation_energy_eV_per_atom": -3.92, "energy_above_hull_meV_per_atom": 108, "cohesive_energy_eV_per_atom": 5.79, "band_gap_eV": 0.0, "states_at_fermi_level_per_eV_per_atom": 0.4, "unenhanced_sommerfeld_coefficient_mJ_per_K2_per_mol_of_atoms": 0.95, "density_g_per_cm3": 2.96, "volume_Å3_per_atom": 17.57, "magnetic_order": "ferromagnetic", "kind_of_order_is_decided_in_this_method": true, "net_moment_μB_per_formula_unit": 1.0, "dimensions_of_bonding": 3, "is_polar": false, "nearest_neighbours_Å": {"Sc–F": 2.05, "Zr–F": 2.08}, "neighbours": {"Sc": "6 F at 2.05 Å [ScF₆ octahedron]", "Zr": "6 F at 2.08 Å [ZrF₆ octahedron]", "F": "1 Sc at 2.05 Å and 1 Zr at 2.08 Å (Sc–F–Zr 180°)"}, "lowest_mixture_of_other_formulas": [{"formula": "ScZr3F15", "space_group": "R-3c", "share_of_atoms": 0.594, "formation_energy_eV_per_atom": -4.095, "structure_is_by_analogy": true}, {"formula": "ScF3", "space_group": "Pm-3m", "share_of_atoms": 0.375, "formation_energy_eV_per_atom": -4.256, "structure_is_from": "the Materials Project"}, {"formula": "Zr", "share_of_atoms": 0.031}], "energy_above_that_mixture_meV_per_atom": 108}, "notes_on_the_results": {"notes": ["Through its 6 F, Sc shares corners with 6 Zr. Through its 6 F, Zr shares corners with 6 Sc.", "The Sc and Zr ions lie on a symmetry axis and, by a rough count from the net moment, may have their d level partly filled, and no run started from a Jahn–Teller distortion that alternates from ion to ion. So r²SCAN could have missed a gap that needs such a distortion, or an order of the orbitals or charges."]}, "run_times": {"relaxation_and_ground_state": ["The learned potential PET-MAD, first guess at the structure, which DFT may not use (8 atoms): 13 s on 4 vCPUs (AMD EPYC).", "r²SCAN single point, 10 runs: from 5 s (8 atoms, 6×6×6 k-mesh, light settings) to 25 s (16 atoms, 108 k-points, spin-polarised, light settings) on 4 vCPUs (AMD EPYC), summing to 1.9 min.", "r²SCAN single point, 2 runs (spin-polarised): 9 s (32 atoms, 64 k-points, light settings) and 16 s (16 atoms, 432 k-points) on 16 vCPUs (AMD EPYC).", "r²SCAN relaxation, 5 runs (spin-polarised): from 7 s (8 atoms, 7×7×7 k-mesh, 5 steps) to 41 s (32 atoms, 216 k-points, 5 steps) on 16 vCPUs (AMD EPYC), summing to 1.9 min.", "r²SCAN single point with band energies (8 atoms, 864 k-points, bands at 68 k-points, spin-polarised): 10 s on 16 vCPUs (AMD EPYC).", "r²SCAN single point with band energies (8 atoms, 864 k-points, bands at 2 k-points, spin-polarised): 11 s on 4 vCPUs (AMD EPYC).", "Together these used 49 vCPU-minutes."]}}